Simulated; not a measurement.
{"formula": "ScPdSb", "space_group": "F-43m", "property": "surface energy and band edges", "of": {"face": "(1 0 0)", "termination": "half a plane of Pd, with ScSb at 1.58 Å beneath it as cut"}, "method": {"name": "r²SCAN on a slab, with HSE06 for the band edges that are marked so", "program": "dft", "known_error": "In our tests on ten faces, ionisation energies were on average 0.4 eV off in HSE06 and 0.8 in r²SCAN, and up to 1.1 and 1.7 too low (MgO), and seven faces' affinities 0.3 and 0.4 eV off on average, and up to 0.9 and 1.2; the surface energy is untested."}, "notes": ["The band edges given are the crystal's own.", "The surface stress is rough: in our test on one face of a metal, it went from 0.8 to 1.9 N/m with the mesh and the thickness.", "The cut leaves half of one plane on each side, and a face that ends in a whole plane can have very different values.", "The cut breaks 9.9 Pd–Sb (2.75 Å), 9.9 Sc–Pd (2.75 Å) and 9.9 Sc–Sb (3.17 Å) bonds per nm², for the two new faces together.", "The slab is bare and stoichiometric. A learned potential (PET-OMat) chose its cut and starting positions, from which r²SCAN relaxed it, with its middle held. A reconstruction may have been missed.", "The values leave out spin–orbit coupling."], "caution": "Some of these results are doubtful; see the notes after them.", "values": {"surface_energy_J_per_m2": 1.26, "ionisation_energy_eV": 3.83, "electron_affinity_eV": 3.5, "ionisation_energy_hse06_eV": 3.81, "electron_affinity_hse06_eV": 3.34, "work_function_eV": 3.65, "gap_at_face_eV": 0.0, "tensile_surface_stress_averaged_over_directions_N_per_m": 1.0, "outer_atoms_move_out_from_slab_middle_A": {"Pd": -0.37}}, "structure": {"cell": {"a": 6.342}, "sites": [["Sc", "4a", 0, 0, 0], ["Pd", "4c", 0.25, 0.25, 0.25], ["Sb", "4b", 0.5, 0.5, 0.5]], "relaxed_in": "r²SCAN", "starting_structure": "a calculated one from the Materials Project", "slab": {"atoms": 42, "thickness_A": 22.2, "surface_cell": {"a": 6.34, "b": 6.34, "gamma": 90.0}}}, "ground_state": {"method": "r²SCAN", "program": "dft", "energy_above_hull_meV_per_atom": 0, "magnetic_order": "none"}, "notes_on_the_results": {"notes": ["The face has states of its own at the Fermi level. Moments or a larger reconstruction could open a gap and lower the energy.", "HSE06 was run on a mesh that is coarse for a slab with no gap, so its band edges are less sure.", "Another cut of this face gives 1.32 J/m², as the mean of its two sides.", "The remaining notes are on the crystal's structure and ground state.", "Without spin–orbit coupling, a narrow gap in r²SCAN of a compound of Sb, Te, Hg or Tl can be too wide as well as too narrow."]}, "run_times": {"this_property": ["The learned potential PET-OMat, first guess at the structure, which DFT may not use (3 atoms): 12 s on 4 vCPUs (Intel Xeon).", "The learned potential PET-OMat, screening and relaxations of candidate slabs, 3 runs (at most 128 atoms): from 20 s (1 face) to 58 s (8 faces) on 16 vCPUs (Intel Xeon), summing to 1.8 min.", "r²SCAN relaxation in a fixed cell, 10 runs (cell with vacuum): from 13 s (12 atoms, 81 k-points, 4 steps) to 67 s (42 atoms, 36 k-points, 3 steps) on 16 vCPUs (AMD EPYC), summing to 5.2 min.", "r²SCAN relaxation in a fixed cell (12 atoms, 25 k-points, cell with vacuum, 4 steps): 27 s on 4 vCPUs (AMD EPYC).", "r²SCAN single point, 14 runs: from 11 s (3 atoms, 539 k-points) to 76 s (21 atoms, 35 k-points, cell with vacuum) on 4 vCPUs (AMD EPYC), summing to 9.7 min.", "r²SCAN single point, 8 runs (cell with vacuum): from 24 s (18 atoms, 169 k-points) to 73 s (42 atoms, 81 k-points) on 16 vCPUs (AMD EPYC), summing to 5.6 min.", "r²SCAN single point with band energies, 2 runs (cell with vacuum): 56 s (30 atoms, 35 k-points, bands at 26 k-points) and 1.7 min (42 atoms, 81 k-points, bands at 16 k-points) on 16 vCPUs (AMD EPYC).", "r²SCAN single point with band energies, 2 runs (3 atoms, bands at 1 k-point): 6 s (6×6×6 k-mesh) and 6 s (7×7×7 k-mesh) on 4 vCPUs (AMD EPYC).", "HSE06 single point with band energies (3 atoms, 6×6×6 k-mesh, bands at 1 k-point): 21 s on 16 vCPUs (AMD EPYC).", "HSE06 single point, 3 runs (cell with vacuum): from 78 s (12 atoms, 25 k-points) to 4.2 min (15 atoms, 25 k-points) on 16 vCPUs (AMD EPYC), summing to 9.6 min.", "HSE06 single point (30 atoms, 16 k-points, cell with vacuum): 2.9 min on 16 vCPUs (AMD EPYC).", "Together these used 8.2 vCPU-hours.", "These runs were for 4 cuts of its faces together."]}}